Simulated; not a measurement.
{"formula": "TiAlB4", "space_group": "Immm", "property": "electric field gradients and quadrupole couplings", "method": {"name": "r²SCAN", "program": "dft", "known_error": "In our tests on 74 crystals, 83 quadrupole couplings of various elements lay typically 10% from the measured ones, and within 25% four times in five, though small ones can be far off."}, "notes": ["The gradients are for atoms at rest. Vzz is the tensor's principal value of largest size. A coupling is the size of eQVzz/h, for the isotope's tabulated quadrupole moment Q (Stone, IAEA, INDC(NDS)-0833, 2021)."], "caution": "Some of these results are doubtful; see the notes after them.", "values": {"sites": {"Ti": {"Vzz_1e21_V_per_m2": -1.24, "asymmetry": 0.37, "isotope": "49Ti", "quadrupole_coupling_size_MHz": 7.41, "highest_NQR_line_MHz": 1.56}, "Al": {"Vzz_1e21_V_per_m2": 1.27, "asymmetry": 0.7, "Vzz_axis": "along c", "isotope": "27Al", "quadrupole_coupling_size_MHz": 4.51, "highest_NQR_line_MHz": 1.25}, "B": {"Vzz_1e21_V_per_m2": 0.97, "asymmetry": 0.23, "isotope": "11B", "quadrupole_coupling_size_MHz": 0.953, "highest_NQR_line_MHz": 0.481}}}, "structure": {"cell": {"a": 3.003, "b": 5.163, "c": 6.573}, "sites": [["Ti", "2a", 0, 0, 0], ["Al", "2c", 0.5, 0.5, 0], ["B", "8l", 0, 0.3337, 0.2509]], "relaxed_in": "r²SCAN", "starting_structure": "a calculated one from the Alexandria database"}, "ground_state": {"method": "r²SCAN", "program": "dft", "energy_above_hull_meV_per_atom": 56, "magnetic_order": "none"}, "notes_on_the_results": {"notes": ["By Löwdin's projections, Al's p orbital along the axis of Vzz holds 0.41 electrons, and the two across it 0.52 each on average. These counts move charge from anions to cations, so they compare only between sites with like neighbours, and to about 0.03 electron. In our tests an imbalance of under 0.2 electron followed the gradient poorly.", "At Ti and B, a coarser mesh of k-points may change the gradient by up to a quarter, or by 0.04 × 10²¹ V/m² where it is small."]}, "run_times": {"this_property": ["r²SCAN single point with electric field gradients, 2 runs (6 atoms): 6 s (4,320 k-points) and 7 s (7,776 k-points) on 16 vCPUs (AMD EPYC).", "r²SCAN single point (6 atoms, 1,728 k-points): 10 s on 4 vCPUs (AMD EPYC).", "Together these used 4.1 vCPU-minutes."]}}